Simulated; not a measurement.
{"formula": "In4As3P", "space_group": "Pmm2", "property": "point defect", "of": {"defect": "As on P's site"}, "method": {"name": "HSE06 supercell at one k-point, with the atoms held where r²SCAN+rVV10 left them after a search in PBEsol, and corrected for its size", "program": "VASP 6.6.1, with our DFT code for the band gap and the permittivities, and pydefect 0.10.1 for the correction", "known_error": "This sort of defect wasn't checked systematically, but donors' levels deeper than 0.1 eV were 0.3 eV from measured ones on average, and anion vacancies' 0.5 eV."}, "notes": ["VASP then ran HSE06 on one of the defect's structures and on the perfect cell, with the atoms held. Those are the states that were stable in r²SCAN or might become so, and the hybrid hasn't tested any other charge. The valence-band top is the perfect cell's highest level, moved by r²SCAN's step from its k-point to the true top, and the gap of 0.6 eV is HSE06's by our DFT code.", "An electron that might trap itself beside it wasn't sought. Only the nearest neighbours are listed, so longer bonds may be left out."], "caution": "Some of these results are doubtful; see the notes after them.", "values": {"host_band_gap_eV": 0.64, "stable_charges": [0], "transition_levels": []}, "structure": {"cell": {"a": 4.264, "b": 8.531, "c": 6.032}, "sites": [["In", "1a", 0, 0, 0], ["In", "1b", 0, 0.5, 0.0151], ["In", "2h", 0.5, 0.2559, 0.4998], ["As", "1c", 0.5, 0, 0.2544], ["As", "2g", 0, 0.2536, 0.7538], ["P", "1d", 0.5, 0.5, 0.2532]], "relaxed_in": "r²SCAN+rVV10", "starting_structure": "a calculated one from the Materials Project"}, "ground_state": {"method": "r²SCAN+rVV10", "program": "our DFT code", "energy_above_hull_meV_per_atom": 2, "magnetic_order": "none"}, "notes_on_the_results": {"notes": ["Charges from +2 to −2 were calculated, in a supercell of 48 atoms whose images lie 10.4 Å apart. There, at one mean-value k-point, away from Γ, VASP relaxed 15 defect structures with PBEsol, and then, with r²SCAN+rVV10, the best at each charge that the defect held. A relaxation stops, often at its first step in the second functional, once it is predicted to gain under 4 meV more in the first or 8 meV in the second, and that gain is counted. One that runs out of steps may have up to 50 meV left. The size correction (after Kumagai and Oba) uses a static permittivity of 13.7 to 14.4 by axis, from our DFT code's perturbation theory with r²SCAN. That functional gives this crystal a direct gap of only 0.36 eV, so the permittivity is a rough one, from a coarse k-mesh that avoids the points of high symmetry.", "The defect is neutral at every Fermi level, with no level found in the gap. No positive state was found to be stable in the gap. No negative state was found to be stable in the gap.", "Counting from the valence-band top, the study from r²SCAN+rVV10's energies, in the same gap, has no level in the gap.", "At a charge of 0, it has 4 In at 2.63 Å, where P had 4 In at 2.56 Å.", "The remaining notes are on the crystal's structure and ground state.", "In r²SCAN+rVV10, a gap as narrow as this crystal's is often half the real one, or less."]}, "run_times": {"this_property": ["Our DFT code, r²SCAN single point, 2 runs (8 atoms): 10 s (54 k-points) and 20 s (180 k-points) on 4 vCPUs (AMD EPYC).", "Our DFT code, r²SCAN single point with band energies (8 atoms, 108 k-points, bands at 135 k-points): 10 s on 16 vCPUs (AMD EPYC).", "Our DFT code, r²SCAN single point with band energies, 3 runs (8 atoms, 108 k-points): from 10 s (bands at 4 k-points) to 14 s (bands at 17 k-points) on 4 vCPUs (AMD EPYC), summing to 35 s.", "Our DFT code, HSE06 single point with band energies (8 atoms, 108 k-points, bands at 3 k-points): 2.3 min on 16 vCPUs (AMD EPYC).", "Our DFT code, r²SCAN DFPT permittivity and Born charges with their ground state (8 atoms, 54 k-points): 87 s on 16 vCPUs (AMD EPYC).", "Our DFT code, r²SCAN DFPT Γ-point phonons with their ground state (8 atoms, 54 k-points): 7.7 min on 16 vCPUs (AMD EPYC).", "pydefect, finite-size charge corrections, 14 runs: 2 to 4 s each on 4 vCPUs (AMD EPYC), summing to 39 s.", "Its runs, timed or not, include those on the perfect crystal, and the semilocal search for the defect's structures."]}}